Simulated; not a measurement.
{"title": "Selective deposition: binding and first reactions of SiH₃Cl [chlorosilane] on bare Si(100), with buckled dimers (p(2×2))", "notation": "A star marks what is bound to the surface.", "series": [{"series": "Selective deposition: SiH₃Cl [chlorosilane] on each surface", "what_changes": "the surface"}, {"series": "Selective deposition: each precursor on bare Si(100), with buckled dimers (p(2×2))", "what_changes": "the precursor"}], "method": {"slab": "The slab was cut from the bulk crystal, with 7 atomic layers and an H-capped back. The lowest 2 layers and their H are held. For this record DFT relaxed all but the 32 held atoms of the slab's 72 (Si₅₆H₁₆), in a periodic cell of 10.87 by 10.87 Å at 90° (1.18 nm²) that is 27.5 Å high.", "dft": "Plane-wave PAW DFT, with a cutoff of 510 eV (around which the plane waves fade out), a 2×2 mesh of k-points shifted from Γ by 0.5 and 0.5 of a step, Gaussian smearing of 0.01 eV and a dipole correction. Each gas is one molecule in a box, at the same cutoff. Structures were converged on r²SCAN+rVV10's own forces, to 0.03 eV/Å unless a doubt says otherwise, by our optimiser, in which a learned potential only chooses the next point. Each energy is then a single point with a search for lower electronic states, magnetic ones included. The values in HSE06-D3(BJ), optB88-vdW and rev-vdW-DF2 are such single points on r²SCAN+rVV10's structures, and not those methods' own minima or saddles. ωB97M-V was run only where r²SCAN+rVV10 gives the slab a gap of over 1.2 eV in all the states concerned.", "search_for_poses": "Poses of the whole molecule were proposed by the learned potential PET-MAD-S 1.6.0 and another learned potential, from 208 starts and by brief heating. DFT relaxed 7 of the lowest. The bound state is the lowest that stayed whole, of those and of the reactions' own starts, and a lower one may exist.", "search_for_reactions": "The sorts of reaction were chosen by rule, from the molecule's groups and the face's sites. Each was searched with the potential PET-MAD (PET-MAD-S 1.6, learned from r²SCAN without spin), with D3(BJ) added, from many docked starts at a few sites of each kind and from the lowest poses, by climbing from half-made bonds and by driving them. A second search with a learned potential proposed further paths. DFT followed the likeliest paths of the likeliest sorts, going by their tops and by how firmly their products are held. A product is its own path's, and a lower one may lie at another site. A saddle has a negative curvature in DFT, and was followed down on both sides. No barrier was searched for between the gas, the bound state and a path's own start. A lower path, or another reaction altogether, may exist.", "warnings": "The optimiser's points go through the program's interface for dynamics, which can warn of a trajectory's energy whenever the search jumps to an unrelated structure. A real change of electronic state at a given structure shows against its single point, and is then listed as a doubt.", "states": "All of these are r²SCAN+rVV10's, unless a key names another method. An atom's number is its place in the cell, and a bonded neighbour is any atom within about 1.3 times the sum of the covalent radii, which at a saddle can be a mere contact. Energies count from the surface before the step, with any arriving gas far away. An imaginary wavenumber is from DFT's curvature along a direction that the optimiser's model gave, so its size is a lower limit. Bader's charges are left out where their basins were doubtful, and on a slab with covalent bonds between like atoms, where their signs can mislead. Löwdin's are on another scale, and are too positive by the electrons that their orbitals miss, as their mean shows. A slab's gap and edges are those of the whole thin slab at its k-points, surface states and underside included, so they aren't the material's own. Those points omit Γ, so they can overstate even the slab's gap, and serve only to compare states. Where a molecule has no bound empty level, its LUMO is a state of its box. The dipole is the whole cell's, and is positive where its positive end is on top. Lists of vibrations hold the other atoms still, and so can give a smaller imaginary one. Positions are those of the molecule and the atoms that hold it, with the vacuum along +z."}, "known_errors": ["This method's transition states missed our check against measurements: r²SCAN+rVV10 put 18 of 19, mostly of small molecules on silicon and metals, lower against the gas than experiments do, and was off by 0.38 eV on average (76% of their mean size, or 3.7 decades in a rate at 250 °C), and rev-vdW-DF2 by 0.30 eV (59%). A second check judged r²SCAN+rVV10's mean errors by pass marks that we fixed beforehand. Its measurements are mostly of small molecules, and its desorptions mostly of weakly bound ones, near 200 K. The 55 free-energy barriers to desorption from metals were 22% off, mostly too high, which passes, but is no better than guessing one value for all (rev-vdW-DF2 was 30% off, mostly too low, and misses). Without Au and Ag r²SCAN+rVV10's error is 32%, which would miss. The 31 on bare oxides and graphite were 18% off, which passes (rev-vdW-DF2 was 29% off, and misses). The 20 prefactors of desorption were 1.5 decades off, mostly too high, which only just passes, but is no better than guessing one value for all. The 16 free-energy barriers to a first reaction on metals were 26% off, mostly too low, which misses (rev-vdW-DF2 was 26% off, mostly too low, and misses). The 14 free-energy barriers to a layer's decomposition on metals were 51% off, mostly too high, which misses, and is no better than guessing one value for all (rev-vdW-DF2 was 50% off, and misses). The worst was four times too high, in a perfect layer that left its fragments no free site, and 3 more layers gave no value. The 10 chances that a precursor reacts at a collision were 4.2 decades off, too high in 8, which misses, and is no better than guessing one value for all (rev-vdW-DF2 was 4.0 decades off, too high in 8, and misses). About half of those references are our estimates from the dose that saturates a face, whereas the calculation is for its best site. The 12 chances that H₂ or CH₄ reacts at a collision with a metal were 1.6 decades off, too high in 12, which passes (rev-vdW-DF2 was 1.0 decades off, too high in 10, and passes). The 43 full layers' densities were 27% off, which misses. On metals the outcome was right for 42 of 43 molecules that react on heating, and 18 of 27 that leave whole, which misses. Another 5 of its slowest cases hadn't ended. No rate was checked for a precursor of Mo, Ru or Hf, on a native oxide, or for any precursor on a layer.", "In r²SCAN+rVV10, 39 bound states moved by 0.02 eV on average (1% of the binding), and by 0.2 eV at most. The tops of 34 fastest reactions moved by 0.11 eV (11% of the barrier): four were lower by 0.1 to 0.5 eV, and three were higher, the worst by 0.8 and 1.2 eV. Once a slower reaction's top fell by 0.5 eV, which made it the fastest. Both searches share their potentials and their rules for sites, so they can miss the same path.", "Outside the rates, energies are electronic ones, extrapolated to no smearing, with no zero-point, thermal or entropy terms and no spin–orbit coupling. They hold for this slab and coverage, and the slab's size wasn't varied for this case.", "The face is one ideal slab, without steps, defects or impurities other than any that its description names, and it carries one such molecule in each cell.", "These are calculated steps on ideal slabs, and no forecast of whether or where a film grows, even where the methods agree. A rule that we built on such steps called 22 of 50 published cases of selective deposition rightly (44%), where always saying “no selectivity” gets 25."], "doubts": ["The p(2×2) buckling stands in for the real face's closely related c(4×2).", "Scissions were searched for within a row of dimers. One across the trough between two rows is given only if a pose fell that way, and its top might be lower, as one molecule's was by 0.25 eV."], "binding": {"value": {"quantity": "adsorption energy, which is negative where it binds. With its sign turned it's the barrier to desorption, if none lies in the way of adsorption", "eV": {"r²SCAN+rVV10": -0.48, "HSE06-D3(BJ)": -0.62, "optB88-vdW": -0.54, "rev-vdW-DF2": -0.47}, "agreement": "The slab's 4 methods with dispersion agree on the sign, and span 0.15 eV, or 31% of r²SCAN+rVV10's value."}, "relaxed_poses_above_the_lowest_in_r²SCAN+rVV10_eV": "0.00 (it reacted), 0.39 (it reacted), 0.40 (it reacted), 0.48 (it reacted), 1.86, 1.86, 1.88. These are the relaxations' own energies, before any search for a lower magnetic state.", "held_by": "1 bond between its Cl and the face's Si", "shortest_distances_Å": {"its Cl to the face's Si": 2.62}, "states": {"the surface alone": {"bonded_neighbours_Å": {"Si49": "Si41 2.33, Si48 2.33, Si52 2.34", "Si50": "Si53 2.34, Si42 2.38, Si41 2.38"}, "loewdin_charges_e": {"Si49": 0.24, "Si50": -0.12, "mean of all atoms": 0.04}, "gap_eV": {"r²SCAN+rVV10": 0.45, "HSE06-D3(BJ)": 0.81}, "band_edges_from_the_vacuum_eV": {"r²SCAN+rVV10": {"highest_filled": -5.35, "lowest_empty": -4.9}, "HSE06-D3(BJ)": {"highest_filled": -5.51, "lowest_empty": -4.7}}, "dipole_e_Å": -0.23}, "the free molecule": {"bonded_neighbours_Å": {"Si73": "H74 1.48, H76 1.48, H75 1.48, Cl77 2.05", "Cl77": "Si73 2.05"}, "loewdin_charges_e": {"Si73": 0.8, "Cl77": -0.26, "mean of all atoms": 0.06}, "homo_lumo_gap_eV": {"r²SCAN+rVV10": 7.31, "HSE06-D3(BJ)": 7.87}}, "the bound molecule": {"bonded_neighbours_Å": {"Si49": "Si41 2.34, Si48 2.35, Si52 2.39, Cl77 2.62", "Si50": "Si53 2.33, Si42 2.38, Si41 2.39", "Si73": "H76 1.47, H74 1.47, H75 1.47, Cl77 2.11", "Cl77": "Si73 2.11, Si49 2.62"}, "loewdin_charges_e": {"Si49": 0.26, "Si50": -0.18, "Si73": 0.77, "Cl77": -0.13, "mean of all atoms": 0.04}, "gap_eV": {"r²SCAN+rVV10": 0.54, "HSE06-D3(BJ)": 0.9}, "dipole_e_Å": 0.11}}, "vibrations": {"method": "r²SCAN+rVV10, harmonic, with imaginary wavenumbers written as negative", "moving_atoms": "H3ClSi2", "zero_point_energy_less_the_reactants_eV": 0.02, "wavenumbers_per_cm": [2283, 2274, 2249, 927, 902, 900, 621, 617, 472, 367, 332, 228, 183, 112, 73, 63, 45, 38]}, "positions_Å": "Si41 4.23 6.79 13.74; Si42 6.80 9.37 13.75; Si48 1.38 3.93 13.74; Si49 3.36 4.80 14.64; Si50 5.89 7.70 15.18; Si52 4.98 3.17 15.27; Si53 7.45 6.12 14.47; Si73 2.73 7.59 17.43; H74 2.76 8.35 16.17; H75 1.57 7.95 18.28; H76 4.00 7.63 18.17; Cl77 2.40 5.56 16.95"}, "notes_on_the_binding": ["HSE06-D3(BJ)'s values are less sure, since the program warned of the surface alone and the bound molecule (dispersion reference change)."], "reactions": [{"sort": "scission of its Si–Cl bond", "equation": "SiH₃Cl → SiH₃* + Cl*", "reacting_bonds": {"where_the_path's_search_began": "with the molecule's Si brought to a Si atom bonded to three Si, and its Cl to a Si atom bonded to three Si, across the bond between those", "bonds_to_form": ["Si73–Si50", "Cl77–Si53"], "bonds_to_break": ["Si73–Cl77"], "bonds_free_to_break_or_stay": ["Si50–Si53"]}, "outcome": "One saddle was found on the path.", "values": [{"quantity": "barrier, from the bound molecule to the highest saddle", "eV": {"r²SCAN+rVV10": 0.16, "HSE06-D3(BJ)": 0.17, "optB88-vdW": 0.24, "rev-vdW-DF2": 0.21}, "agreement": "The slab's 4 methods with dispersion span 0.08 eV, or 50% of r²SCAN+rVV10's value."}, {"quantity": "energy of the highest saddle, from the reactants apart", "eV": {"r²SCAN+rVV10": -0.32, "HSE06-D3(BJ)": -0.45, "optB88-vdW": -0.3, "rev-vdW-DF2": -0.27}, "agreement": "The slab's 4 methods with dispersion agree on the sign, and span 0.18 eV, or 56% of r²SCAN+rVV10's value."}, {"quantity": "reaction energy with all the products on the surface, from the reactants apart", "eV": {"r²SCAN+rVV10": -2.34, "HSE06-D3(BJ)": -2.44, "optB88-vdW": -2.24, "rev-vdW-DF2": -2.15}, "agreement": "The slab's 4 methods with dispersion agree on the sign, and span 0.29 eV, or 12% of r²SCAN+rVV10's value."}], "notes": ["In the potential, 1 of the 12 paths that were found reached the product with no saddle.", "HSE06-D3(BJ)'s values are less sure, since the program warned of the surface before the step, the path's start, the saddle and the path's end (dispersion reference change)."], "states": [{"state": "the path's start", "is": "a minimum", "energy_eV": -0.46, "lengths_Å": {"Si73–Si50": 3.7, "Cl77–Si53": 2.54, "Si73–Cl77": 2.11, "Si50–Si53": 2.39}, "bonded_neighbours_Å": {"Si50": "Si42 2.39, Si41 2.39, Si53 2.39", "Si53": "Si45 2.35, Si44 2.35, Si50 2.39, Cl77 2.54", "Si73": "H76 1.47, H74 1.47, H75 1.48, Cl77 2.11", "Cl77": "Si73 2.11, Si53 2.54"}, "loewdin_charges_e": {"Si50": -0.21, "Si53": 0.26, "Si73": 0.77, "Cl77": -0.11, "mean of all atoms": 0.04}, "gap_eV": {"r²SCAN+rVV10": 0.56, "HSE06-D3(BJ)": 0.92}, "dipole_e_Å": 0.29}, {"state": "the saddle", "is": "a saddle", "energy_eV": -0.32, "lengths_Å": {"Si73–Si50": 2.92, "Cl77–Si53": 2.32, "Si73–Cl77": 2.23, "Si50–Si53": 2.37}, "angles_deg": {"Cl77–Si73–Si50": 80, "Si53–Si50–Si73": 84, "Si73–Cl77–Si53": 102, "Si50–Si53–Cl77": 92}, "imaginary_wavenumber_per_cm": 126, "bonded_neighbours_Å": {"Si50": "Si53 2.37, Si41 2.37, Si42 2.37, Si73 2.92", "Si53": "Cl77 2.32, Si45 2.35, Si44 2.35, Si50 2.37", "Si73": "H76 1.48, H74 1.48, H75 1.49, Cl77 2.23, Si50 2.92", "Cl77": "Si73 2.23, Si53 2.32"}, "loewdin_charges_e": {"Si50": -0.16, "Si53": 0.27, "Si73": 0.68, "Cl77": -0.08, "mean of all atoms": 0.04}, "gap_eV": {"r²SCAN+rVV10": 0.58, "HSE06-D3(BJ)": 0.94}, "dipole_e_Å": 0.04}, {"state": "the path's end", "is": "a minimum", "energy_eV": -2.34, "lengths_Å": {"Si73–Si50": 2.34, "Cl77–Si53": 2.08, "Si73–Cl77": 4.04, "Si50–Si53": 2.41}, "bonded_neighbours_Å": {"Si50": "Si73 2.34, Si41 2.36, Si42 2.36, Si53 2.41", "Si53": "Cl77 2.08, Si44 2.36, Si45 2.36, Si50 2.41", "Si73": "H74 1.48, H75 1.48, H76 1.49, Si50 2.34", "Cl77": "Si53 2.08"}, "loewdin_charges_e": {"Si50": 0.01, "Si53": 0.38, "Si73": 0.43, "Cl77": -0.23, "mean of all atoms": 0.04}, "gap_eV": {"r²SCAN+rVV10": 0.61, "HSE06-D3(BJ)": 0.97}, "dipole_e_Å": -0.23}], "vibrations_at_its_top": {"method": "r²SCAN+rVV10, harmonic, with imaginary wavenumbers written as negative", "moving_atoms": "H3ClSi3", "zero_point_energy_less_the_reactants_eV": 0.01, "wavenumbers_per_cm": [2257, 2199, 2161, 1023, 932, 813, 591, 530, 424, 379, 344, 329, 304, 298, 220, 196, 147, 80, 73, 24, -127]}, "positions_Å": {"the saddle": "Si41 4.21 6.79 13.75; Si42 6.81 9.39 13.75; Si44 6.65 4.08 13.74; Si45 9.51 6.94 13.75; Si50 5.92 7.67 15.12; Si53 7.56 6.02 14.68; Si73 6.10 6.65 17.85; H74 4.79 6.15 17.40; H75 6.39 5.90 19.11; H76 6.29 8.07 18.21; Cl77 7.87 5.63 16.95", "the path's end": "Si41 4.18 6.75 13.71; Si42 6.84 9.41 13.71; Si44 6.67 4.11 13.75; Si45 9.48 6.92 13.75; Si50 5.98 7.61 14.97; Si53 7.68 5.91 14.90; Si73 5.35 8.24 17.12; H74 4.75 7.09 17.84; H75 6.52 8.75 17.87; H76 4.33 9.32 17.01; Cl77 8.20 5.39 16.85"}}, {"sort": "a reaction in which its Si–Cl bond parts", "equation": "SiH₃Cl → SiH₃* + Cl*", "reacting_bonds": {"where_the_path's_search_began": "as in a pose that reacted while it was relaxed", "bonds_to_form": ["Si73–Si50", "Cl77–Si53"], "bonds_to_break": ["Si73–Cl77"]}, "outcome": "One saddle was found on the path.", "values": [{"quantity": "barrier, from the bound molecule to the highest saddle", "eV": {"r²SCAN+rVV10": 0.16, "HSE06-D3(BJ)": 0.17, "optB88-vdW": 0.24, "rev-vdW-DF2": 0.2}, "agreement": "The slab's 4 methods with dispersion span 0.08 eV, or 50% of r²SCAN+rVV10's value."}, {"quantity": "energy of the highest saddle, from the reactants apart", "eV": {"r²SCAN+rVV10": -0.32, "HSE06-D3(BJ)": -0.45, "optB88-vdW": -0.3, "rev-vdW-DF2": -0.27}, "agreement": "The slab's 4 methods with dispersion agree on the sign, and span 0.18 eV, or 56% of r²SCAN+rVV10's value."}, {"quantity": "reaction energy with all the products on the surface, from the reactants apart", "eV": {"r²SCAN+rVV10": -2.34, "HSE06-D3(BJ)": -2.44, "optB88-vdW": -2.24, "rev-vdW-DF2": -2.15}, "agreement": "The slab's 4 methods with dispersion agree on the sign, and span 0.29 eV, or 12% of r²SCAN+rVV10's value."}], "notes": ["HSE06-D3(BJ)'s values are less sure, since the program warned of the surface before the step, the path's start, the saddle and the path's end (dispersion reference change)."], "states": [{"state": "the saddle", "is": "a saddle", "energy_eV": -0.32, "lengths_Å": {"Si73–Si50": 2.92, "Cl77–Si53": 2.32, "Si73–Cl77": 2.23}, "angles_deg": {"Cl77–Si73–Si50": 80, "Si73–Cl77–Si53": 102}, "imaginary_wavenumber_per_cm": 131, "bonded_neighbours_Å": {"Si50": "Si53 2.37, Si41 2.37, Si42 2.37, Si73 2.92", "Si53": "Cl77 2.32, Si45 2.35, Si44 2.35, Si50 2.37", "Si73": "H76 1.48, H74 1.48, H75 1.49, Cl77 2.23, Si50 2.92", "Cl77": "Si73 2.23, Si53 2.32"}, "loewdin_charges_e": {"Si50": -0.16, "Si53": 0.27, "Si73": 0.68, "Cl77": -0.08, "mean of all atoms": 0.04}, "gap_eV": {"r²SCAN+rVV10": 0.58, "HSE06-D3(BJ)": 0.94}, "dipole_e_Å": 0.04}, {"state": "the path's end", "is": "a minimum", "energy_eV": -2.34, "lengths_Å": {"Si73–Si50": 2.34, "Cl77–Si53": 2.08, "Si73–Cl77": 4.02}, "bonded_neighbours_Å": {"Si50": "Si73 2.34, Si41 2.36, Si42 2.36, Si53 2.41", "Si53": "Cl77 2.08, Si45 2.36, Si44 2.36, Si50 2.41", "Si73": "H74 1.48, H75 1.48, H76 1.49, Si50 2.34", "Cl77": "Si53 2.08"}, "loewdin_charges_e": {"Si50": 0.01, "Si53": 0.38, "Si73": 0.43, "Cl77": -0.23, "mean of all atoms": 0.04}, "gap_eV": {"r²SCAN+rVV10": 0.61, "HSE06-D3(BJ)": 0.97}, "dipole_e_Å": -0.23}]}], "rates": {"about": "Rates are by transition-state theory, from each named method's energies on r²SCAN+rVV10's structures, with a value for each temperature. The spread is the range of the methods' logarithms. rev-vdW-DF2 and optB88-vdW are close kin, so their agreement shows little. Gases are ideal, with their translation, rigid rotation, symmetry number and spin. Calculated vibrations are r²SCAN+rVV10's harmonic ones, of the whole molecule and of the surface's light atoms that it engages. A small imaginary one counts as real, and any under 50 cm⁻¹ is raised to that. Estimated vibrations come from a rule of ours, which turns a gas's rigid motions into soft vibrations and is fitted to calculated ones, so their prefactors are only typical ones. On 919 calculated states, most of them outside that fit, it misses the free energy's thermal part by 12% on average (about 13-fold in a rate at 280 °C), and by far more with bulky ligands, so it's shifted to match a like calculated state where there is one. Every site is taken to cover 0.2 nm², to match the calculated one, to ignore its neighbours and to trap each molecule that strikes it while it's empty. Desorption follows from that by detailed balance. “At once” marks a constant over kT/h, about 10¹³ s⁻¹, where this theory fails and no spread is given. A reaction's rate is how fast an unreacted site is converted for good, if that were its only reaction. A product can fall back until its by-product leaves, or until a further step uses it up, which is assumed to take a second. Only the time that a site spends unreacted is counted, so a rate can exceed that step's. The rate includes the wait for a molecule, so it can't exceed the collisions, and methods that all reach that limit may still differ on the barrier. Tunnelling, other conformers and a weakly bound molecule's free gliding are left out, so the spread isn't the whole error. These are single steps on an ideal face, and not rates of growth.", "celsius": [150, 250, 350, 450], "gas_pressure_Pa": 10, "log10_collisions_with_a_site_per_second": [4.5, 4.5, 4.4, 4.4], "the_whole_molecule": {"vibrations": "calculated", "entropy_of_adsorption_J_per_mol_K_at_250_C_and_1_bar": -135, "desorption": {"log10_prefactor_per_second_at_250_C": 15.3, "arrhenius_activation_energy_eV_at_250_C": {"r²SCAN+rVV10": 0.37, "rev-vdW-DF2": 0.36, "optB88-vdW": 0.44, "HSE06-D3(BJ)": 0.51}, "log10_rate_constant_per_second": {"r²SCAN+rVV10": [10.8, 11.7, 12.3, 12.6], "rev-vdW-DF2": [10.9, 11.8, 12.3, 12.7], "optB88-vdW": [10.1, 11.1, 11.7, 12.2], "HSE06-D3(BJ)": [9.1, 10.3, 11.1, 11.7], "spread": [1.8, 1.5, 1.2, 1.0]}}, "log10_share_of_sites_taken_if_it_did_not_react": {"r²SCAN+rVV10": [-6.3, -7.3, -7.9, -8.3], "rev-vdW-DF2": [-6.4, -7.3, -7.9, -8.3], "optB88-vdW": [-5.6, -6.6, -7.3, -7.8], "HSE06-D3(BJ)": [-4.6, -5.9, -6.7, -7.3], "spread": [1.8, 1.4, 1.2, 1.0]}}, "reactions": [{"equation": "SiH₃Cl → SiH₃* + Cl*", "vibrations": "calculated and estimated", "over_its_transition_state_from_the_bound_molecule": {"log10_prefactor_per_second_at_250_C": 11.7, "arrhenius_activation_energy_eV_at_250_C": {"r²SCAN+rVV10": 0.15, "rev-vdW-DF2": 0.19, "optB88-vdW": 0.23, "HSE06-D3(BJ)": 0.16}, "log10_rate_constant_per_second": {"r²SCAN+rVV10": [10.0, 10.3, 10.6, 10.7], "rev-vdW-DF2": [9.4, 9.9, 10.2, 10.4], "optB88-vdW": [9.0, 9.6, 9.9, 10.2], "HSE06-D3(BJ)": [9.8, 10.2, 10.4, 10.6], "spread": [1.0, 0.7, 0.7, 0.5]}}, "log10_reverse_rate_constant_per_second": {"r²SCAN+rVV10": [-12.1, -7.5, -4.4, -2.1], "rev-vdW-DF2": [-10.4, -6.1, -3.2, -1.1], "optB88-vdW": [-11.1, -6.7, -3.7, -1.5], "HSE06-D3(BJ)": [-11.8, -7.2, -4.2, -1.9], "spread": [1.7, 1.4, 1.2, 1.0]}, "log10_chance_that_a_colliding_molecule_reacts_before_it_leaves": {"r²SCAN+rVV10": [-0.9, -1.4, -1.7, -1.9], "rev-vdW-DF2": [-1.5, -1.9, -2.1, -2.3], "optB88-vdW": [-1.1, -1.5, -1.8, -2.0], "HSE06-D3(BJ)": [-0.1, -0.4, -0.8, -1.1], "spread": [1.4, 1.5, 1.3, 1.2]}, "log10_rate_per_site_per_second_if_it_were_the_only_reaction": {"r²SCAN+rVV10": [3.6, 3.1, 2.7, 2.5], "rev-vdW-DF2": [3.0, 2.6, 2.3, 2.1], "optB88-vdW": [3.4, 2.9, 2.6, 2.3], "HSE06-D3(BJ)": [4.4, 4.1, 3.7, 3.3], "spread": [1.4, 1.5, 1.4, 1.2]}}, {"equation": "SiH₃Cl → SiH₃* + Cl*", "vibrations": "calculated", "over_its_transition_state_from_the_bound_molecule": {"log10_prefactor_per_second_at_250_C": 11.7, "log10_rate_constant_per_second": {"r²SCAN+rVV10": [10.0, 10.3, 10.6, 10.7], "rev-vdW-DF2": [9.5, 9.9, 10.2, 10.4], "optB88-vdW": [9.0, 9.6, 9.9, 10.2], "HSE06-D3(BJ)": [9.8, 10.2, 10.4, 10.6], "spread": [1.0, 0.7, 0.7, 0.5]}}, "log10_rate_per_site_per_second_if_it_were_the_only_reaction": {"r²SCAN+rVV10": [3.6, 3.1, 2.7, 2.5], "rev-vdW-DF2": [3.0, 2.6, 2.3, 2.1], "optB88-vdW": [3.4, 2.9, 2.6, 2.3], "HSE06-D3(BJ)": [4.4, 4.1, 3.6, 3.3], "spread": [1.4, 1.5, 1.3, 1.2]}}]}, "run_times": ["placing of the adsorbate's starts, by geometry alone: 2 s on 4 vCPUs (Intel Xeon).", "relaxations with a learned potential, and not DFT, 2 runs (77 atoms): 2 to 19 s each on one shared H100.", "anneals by molecular dynamics, and relaxations with a learned potential, and not DFT, 3 runs (77 atoms): 21 to 46 s each on one shared H100.", "search for poses with the learned potential PET-MAD-S 1.6.0 and D3 (77 atoms): 1,041 s on 16 vCPUs (AMD EPYC).", "r²SCAN+rVV10 relaxation, with the learned potential PET-MAD choosing the steps, 11 runs (72 to 77 atoms): 27 to 238 s each on 16 vCPUs (AMD EPYC, Intel Xeon).", "r²SCAN+rVV10 single point, with a search for lower electronic states, 11 runs (72 to 77 atoms): 67 to 271 s each on 16 vCPUs (AMD EPYC, Intel Xeon).", "r²SCAN+rVV10 relaxation of a molecule in the DFT code, with the learned potential PET-MAD choosing the steps (5 atoms): 52 s on 8 vCPUs (Intel Xeon).", "r²SCAN+rVV10 single point of a molecule in the DFT code, with a search for lower electronic states (5 atoms): 47 s on 8 vCPUs (Intel Xeon).", "search for the step's paths with the learned potential PET-MAD and D3(BJ) (77 atoms): 3,259 s on 16 vCPUs (AMD EPYC).", "first guesses at the step's saddles with the learned potential PET-MAD and D3(BJ) (77 atoms): 326 s on 16 vCPUs (AMD EPYC).", "searches for saddles and their ends with a learned potential, and not DFT, 3 runs (77 atoms): 11 to 185 s each on one shared H100.", "turning groups about their bonds, with no energies: 2 s on 4 vCPUs (Intel Xeon).", "checks of the proposed structures with the learned potential PET-MAD and D3(BJ) (77 atoms): 108 s on 8 vCPUs (AMD EPYC).", "r²SCAN+rVV10 search for saddles and their ends in the DFT code, with the learned potential PET-MAD choosing the steps, 2 runs (77 atoms): 250 to 545 s each on 32 vCPUs (AMD EPYC).", "rev-vdW-DF2 single point of a molecule in the DFT code, with a search for lower electronic states (5 atoms): 33 s on 8 vCPUs (Intel Xeon).", "optB88-vdW single point of a molecule in the DFT code, with a search for lower electronic states (5 atoms): 33 s on 8 vCPUs (Intel Xeon).", "HSE06-D3(BJ) single point of a molecule in the DFT code, with a search for lower electronic states (5 atoms): 35 s on 8 vCPUs (Intel Xeon).", "rev-vdW-DF2 single point, with a search for lower electronic states, 2 runs (72 to 77 atoms): 58 to 78 s each on 16 vCPUs (AMD EPYC).", "optB88-vdW single point, with a search for lower electronic states, 2 runs (72 to 77 atoms): 57 to 63 s each on 16 vCPUs (AMD EPYC).", "HSE06-D3(BJ) single point, with a search for lower electronic states, 2 runs (72 to 77 atoms): 183 to 258 s each on 16 vCPUs (AMD EPYC).", "rev-vdW-DF2 single points on 3 structures in the DFT code, with a search for lower electronic states, 2 runs (77 atoms): 150 to 716 s each on 16 vCPUs (AMD EPYC, Intel Xeon).", "optB88-vdW single points on 3 structures in the DFT code, with a search for lower electronic states, 2 runs (77 atoms): 133 to 466 s each on 16 vCPUs (AMD EPYC, Intel Xeon).", "HSE06-D3(BJ) single points on 3 structures in the DFT code, with a search for lower electronic states, 2 runs (77 atoms): 989 to 1,468 s each on 16 vCPUs (Intel Xeon).", "r²SCAN+rVV10 force constants by finite differences in the DFT code, 6 runs (72 to 77 atoms): 72 to 380 s each on 16 vCPUs (AMD EPYC).", "r²SCAN+rVV10 force constants by finite differences in the DFT code (5 atoms): 81 s on 8 vCPUs (AMD EPYC)."]}